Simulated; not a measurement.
{"formula": "Cs3NpS4", "space_group": "Cmmm", "property": "band gap", "method": {"name": "HSE06, without phonons or spin–orbit coupling", "program": "dft", "known_error": "We have no test on such magnets, and in our tests on four magnetic dioxides of actinides HSE06 missed the measured gap by 0.3 eV on average."}, "notes": ["Whether the gap is direct is judged in the zone of the magnetic cell, which is 4 times as large as the crystal's primitive cell and folds its bands.", "Spin–orbit coupling, which is left out, splits a partly filled f shell, and may change this gap markedly.", "The remaining notes are on the crystal's structure and ground state.", "A partly filled 5f shell has several states in r²SCAN, and a calculation can end in one that is up to 0.1 eV per atom above the lowest, with another gap and another ranking of the magnetic orders.", "The ground state's moments on neptunium are the spins alone, without the orbital moments that spin–orbit coupling brings. The real moments on neptunium, and their order, may be quite different, or they may vanish.", "r²SCAN puts the filled 5f levels of neptunium too high and the empty ones too low, so the real gap may be much wider than r²SCAN's.", "r²SCAN+rVV10 can choose the wrong magnetic order, or give one to a crystal that really has none."], "structure": {"cell": {"a": 9.516, "b": 13.71, "c": 4.236}, "sites": [["Cs", "2a", 0, 0, 0], ["Cs", "4f", 0.25, 0.25, 0.5], ["Np", "2b", 0.5, 0, 0], ["S", "4h", 0.3106, 0, 0.5], ["S", "4i", 0, 0.3189, 0]], "relaxed_in": "r²SCAN+rVV10", "starting_structure": "a calculated one from the Alexandria database"}, "values": {"band_gap_eV": 1.43, "gap_type": "indirect", "least_direct_gap_eV": 1.48, "band_gap_with_spin_orbit_eV": null}, "ground_state": {"method": "r²SCAN+rVV10", "program": "dft", "energy_above_hull_meV_per_atom": 78, "band_gap_eV": 0.81, "band_gap_with_spin_orbit_eV": 0.76, "magnetic_order": "antiferromagnetic"}, "notes_on_the_results": {"notes": ["HSE06 with spin–orbit coupling isn't set up here for magnets. The change that the coupling makes in r²SCAN+rVV10 would leave a gap of 1.38 eV, but what it does to this partly filled shell there needn't hold in HSE06."]}, "run_times": {"this_property": ["HSE06 single point with band energies, with its SCF unconverged, 3 runs (32 atoms, 6 k-points, bands at 9 k-points, spin-polarised): 4.4 to 11 min each on 32 vCPUs (Intel Xeon), summing to 22 min.", "HSE06 single point with band energies (32 atoms, 6 k-points, bands at 9 k-points, spin-polarised): 41 min on 32 vCPUs (Intel Xeon).", "PBEsol+U single point, 2 runs (32 atoms, 4 k-points, spin-polarised): 74 s to 2.1 min each on 4 vCPUs (Intel Xeon).", "PBEsol+U search for the lowest filling of the orbitals (32 atoms, 4 k-points, spin-polarised, light settings): 24 min on 4 vCPUs (Intel Xeon).", "Together these used 35 vCPU-hours."]}}